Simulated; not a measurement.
{"formula": "Li2EuGeSe3S", "space_group": "Cm", "property": "relaxed structure and formation energy", "method": {"name": "r²SCAN", "program": "dft", "known_error": "On compounds other than oxides and halides in our tests, it missed measured formation enthalpies by 0.06 eV per atom and volumes by 1.6% on average. Its competing phases and elements may have used any of our builds. Put on one zero, their energies agreed within 0.13 meV per atom in nine of ten, but about one magnetic run in fifty ended in another state."}, "notes": ["A learned potential took the relaxation's first steps, and DFT finished it. No distortion of lower symmetry was looked for, except any that an order of spins or orbitals brings, so the crystal may be unstable against one.", "The hull is built from a list of measured and predicted phases of these elements, in the same method. Most of those were relaxed by a learned potential and then loosely by DFT, which in a few left the potential's cell as it was.", "A label such as Se1 counts that element's sites, in the structure's order.", "Our list of phases has no other structure of this formula, so none was compared.", "r²SCAN can make the volume of a compound of divalent Eu 5% too small.", "Its gap is called direct or indirect in the zone of the magnetic cell, which is twice as large as the crystal's primitive cell and folds its bands. r²SCAN puts europium's filled 4f states too high, so the real gap may be much wider than r²SCAN's.", "r²SCAN can choose the wrong magnetic order, or give one to a crystal that really has none."], "structure": {"cell": {"a": 7.936, "b": 9.696, "c": 6.171, "beta": 129.39}, "sites": [["Li", "4b", 0, 0.2419, 0], ["Eu", "2a", 0.4844, 0, 0.4958], ["Ge", "2a", 0.9906, 0, 0.5154], ["Se", "2a", 0.6218, 0, 0.1066], ["Se", "4b", 0.1546, 0.2001, 0.5057], ["S", "2a", 0.0193, 0, 0.8981]], "relaxed_in": "r²SCAN", "before_relaxation": {"source": "a calculated one from the Open Quantum Materials Database", "space_group": "Cm", "cell": {"a": 7.809, "b": 9.689, "c": 6.173, "beta": 128.95}, "sites": [["Li", "4b", 0, 0.2412, 0], ["Eu", "2a", 0.4923, 0, 0.4989], ["Ge", "2a", 0.9958, 0, 0.5162], ["Se", "2a", 0.622, 0, 0.1052], ["Se", "4b", 0.1638, 0.2009, 0.5048], ["S", "2a", 0.0231, 0, 0.9007]]}}, "values": {"formation_energy_eV_per_atom": -1.312, "energy_above_hull_meV_per_atom": 4, "cohesive_energy_eV_per_atom": 3.78, "band_gap_eV": 0.23, "gap_is_direct": false, "least_direct_gap_eV": 0.26, "density_g_per_cm3": 4.59, "volume_Å3_per_atom": 22.94, "magnetic_order": "antiferromagnetic", "kind_of_order_is_decided_in_this_method": true, "net_moment_μB_per_formula_unit": 0.0, "dimensions_of_bonding": 3, "is_polar": true, "nearest_neighbours_Å": {"Ge–S": 2.22, "Ge–Se": 2.36, "Li–S": 2.46, "Eu–S": 3.15}, "neighbours": {"Li": "1 S at 2.46 Å and 3 Se (1 at 2.55, 1 at 2.56 and 1 at 2.61 Å) [LiSSe₃, with angles of 92, 96, 144 and 155°]", "Eu": "2 S at 3.15 and 3.29 Å and 6 Se (3 at 3.19, 1 at 3.21 and 2 at 3.29 Å) [EuS₂Se₆ triangular dodecahedron]", "Ge": "1 S at 2.22 Å and 3 Se at 2.36 Å [GeSSe₃ tetrahedron]", "Se1": "1 Ge at 2.36 Å, 2 Li at 2.61 Å and 2 Eu at 3.19 and 3.21 Å", "Se2": "1 Ge at 2.36 Å, 2 Li at 2.55 and 2.56 Å and 2 Eu at 3.19 and 3.29 Å", "S": "1 Ge at 2.22 Å, 2 Li at 2.46 Å and 2 Eu at 3.15 and 3.29 Å"}, "shortest_distances_of_other_pairs_Å": {"Li–Ge": 3.76, "Li–Eu": 3.84, "Eu–Ge": 3.94, "Li–Li": 3.97}, "lowest_mixture_of_other_formulas": [{"formula": "Li2EuGeSe4", "space_group": "I-42m", "share_of_atoms": 0.75, "formation_energy_eV_per_atom": -1.282, "structure_is_from": "OQMD"}, {"formula": "Li2EuGeS4", "space_group": "I-42m", "share_of_atoms": 0.25, "formation_energy_eV_per_atom": -1.415, "structure_is_from": "the Materials Project"}], "energy_above_that_mixture_meV_per_atom": 4}, "notes_on_the_results": {"notes": ["Through its 3 Se and 1 S, Li shares edges with 4 Eu, and corners with 4 Li (Li–S/Se–Li 138 to 147°) and 4 Ge. Through its 6 Se and 2 S, Eu shares edges with 8 Li and 2 Ge, and corners with 8 Eu and 4 Ge. Through its 3 Se and 1 S, Ge shares edges with 2 Eu, and corners with 8 Li and 4 Eu.", "The formation energy is relative to bcc Li, distorted bcc Eu (antiferromagnetic in r²SCAN), diamond Ge, trigonal Se and orthorhombic S₈."]}, "run_times": {"relaxation_and_ground_state": ["The learned potential PET-OMat, first guess at the structure, which DFT may not use (8 atoms): 8 s on 4 vCPUs (AMD EPYC).", "r²SCAN single point, 7 runs (spin-polarised): from 15 s (8 atoms, 60 k-points) to 63 s (8 atoms, 192 k-points) on 4 vCPUs (Intel Xeon), summing to 3.6 min.", "r²SCAN single point, 4 runs (spin-polarised): from 11 s to 32 s (both of those: 16 atoms, 32 k-points, light settings) on 16 vCPUs (Intel Xeon), summing to 79 s.", "r²SCAN relaxation (8 atoms, 105 k-points, spin-polarised, 6 steps): 34 s on 16 vCPUs (Intel Xeon).", "r²SCAN single point with band energies, 2 runs (16 atoms, 96 k-points, spin-polarised): 23 s (bands at 27 k-points) and 71 s (bands at 114 k-points) on 16 vCPUs (Intel Xeon).", "Together these used 70 vCPU-minutes."]}}